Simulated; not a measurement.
{"formula": "Ba2Pt4BiSb3", "space_group": "P-4m2", "property": "plasma frequency and Fermi velocity", "method": {"name": "r²SCAN+rVV10", "program": "The DFT code and BoltzTraP2 26.3.1", "known_error": "In our tests on 28 metals, its plasma frequencies missed the measured ones by 13% in the median and were mostly too high, most of all in the magnets Fe and FeSn, at 1.7 and 2.6 times the measured."}, "notes": ["BoltzTraP2 interpolated the bands from 550 irreducible k-points. The sums over the Fermi surface are at 300 K, without spin–orbit coupling. The plasma frequency is Drude's, unscreened. All electrons are taken to have one mean free path λ, which isn't calculated. Correlations that make electrons heavier are left out."], "values": {"plasma_frequency_eV": 3.84, "rms_fermi_velocity_1e5_m_per_s": 5.42, "resistivity_times_mean_free_path_1e-16_ohm_m2": 20.4, "lowest_plasma_frequency_eV": 2.39, "highest_plasma_frequency_eV": 4.39, "resistivity_times_mean_free_path_along_best_axis_1e-16_ohm_m2": 15.3, "resistivity_times_mean_free_path_along_worst_axis_1e-16_ohm_m2": 61.4}, "structure": {"cell": {"a": 4.796, "c": 10.621}, "sites": [["Ba", "2g", 0, 0.5, 0.242], ["Pt", "1a", 0, 0, 0], ["Pt", "1b", 0.5, 0.5, 0], ["Pt", "2g", 0, 0.5, 0.6284], ["Bi", "1c", 0.5, 0.5, 0.5], ["Sb", "1d", 0, 0, 0.5], ["Sb", "2g", 0, 0.5, 0.8794]], "relaxed_in": "r²SCAN+rVV10", "starting_structure": "a calculated one from the Alexandria database"}, "ground_state": {"method": "r²SCAN+rVV10", "program": "dft", "energy_above_hull_meV_per_atom": 14, "magnetic_order": "none"}, "notes_on_the_results": {"notes": ["The plasma frequency is 4.39 eV in the ab plane and 2.39 along c, with a root mean square of 3.84. On their own k-mesh, these sums have 0.47 states per eV and atom at the Fermi level.", "The resistivity times λ is 15.3 × 10⁻¹⁶ Ω m² in the ab plane and 61.4 along c, with a harmonic mean of 20.4."]}, "run_times": {"this_property": ["r²SCAN+rVV10 single point with band energies, 7 runs (10 atoms, 192 k-points): from 13 s (bands at 40 k-points) to 42 s (bands at 320 k-points) on 16 vCPUs, summing to 3.6 min.", "BoltzTraP2, band interpolation and Boltzmann transport, 4 runs (10 atoms, 5 bands): from 4 s (40 irreducible k-points) to 7 s (550 irreducible k-points) on 4 vCPUs (AMD EPYC), summing to 22 s.", "Together these used 59 vCPU-minutes."]}}